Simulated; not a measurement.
{"formula": "GdZnSn2", "space_group": "P4/nmm", "property": "plasma frequency and Fermi velocity", "method": {"name": "r²SCAN", "program": "The DFT code and BoltzTraP2 26.3.1", "known_error": "In our tests on 28 metals, its plasma frequencies missed the measured ones by 13% in the median and were mostly too high, most of all in the magnets Fe and FeSn, at 1.7 and 2.6 times the measured."}, "notes": ["BoltzTraP2 interpolated the bands from 4800 irreducible k-points. The sums over the Fermi surface are at 300 K, without spin–orbit coupling, averaged over magnetic domains. The plasma frequency is Drude's, unscreened. All electrons are taken to have one mean free path λ, which isn't calculated. Correlations that make electrons heavier are left out.", "These are the figures of the magnetic order that is given, and can change much with that order.", "The remaining notes are on the crystal's structure and ground state.", "r²SCAN puts grey tin, the reference for Sn, about 0.1 eV per atom too far below white tin, the metal (against the real difference in Mehl et al., arXiv:2010.07168). So a metal's formation energy can be about 0.1 eV too high for each Sn atom, as our fit to measured intermetallics also finds, with a wide scatter. That changes its energy above the hull only where elemental Sn is a competing phase.", "r²SCAN can choose the wrong magnetic order in a metal."], "values": {"plasma_frequency_eV": 4.4, "rms_fermi_velocity_1e5_m_per_s": 6.89, "resistivity_times_mean_free_path_1e-16_ohm_m2": 18.7, "lowest_plasma_frequency_eV": 3.65, "highest_plasma_frequency_eV": 4.74, "resistivity_times_mean_free_path_along_best_axis_1e-16_ohm_m2": 16.9, "resistivity_times_mean_free_path_along_worst_axis_1e-16_ohm_m2": 24.1}, "structure": {"origin_choice": 2, "cell": {"a": 4.356, "c": 9.943}, "sites": [["Gd", "2c", 0.25, 0.25, 0.2481], ["Zn", "2a", 0.75, 0.25, 0], ["Sn", "2b", 0.75, 0.25, 0.5], ["Sn", "2c", 0.25, 0.25, 0.825]], "relaxed_in": "r²SCAN", "starting_structure": "a calculated one from the Open Quantum Materials Database"}, "ground_state": {"method": "r²SCAN", "program": "dft", "energy_above_hull_meV_per_atom": 23, "magnetic_order": "antiferromagnetic"}, "notes_on_the_results": {"notes": ["The plasma frequency is 4.74 eV in the ab plane and 3.65 along c, with a root mean square of 4.40. On their own k-mesh, these sums have 0.37 states per eV and atom at the Fermi level.", "The resistivity times λ is 16.9 × 10⁻¹⁶ Ω m² in the ab plane and 24.1 along c, with a harmonic mean of 18.7."]}, "run_times": {"this_property": ["r²SCAN single point with band energies, 22 runs (16 atoms, 256 k-points, spin-polarised): from 36 s (bands at 50 k-points) to 3.7 min (bands at 565 k-points) on 16 vCPUs, summing to 37 min.", "BoltzTraP2, band interpolation and Boltzmann transport, 5 runs (16 atoms, 16 bands): from 4 s (50 irreducible k-points) to 20 s (1,694 irreducible k-points) on 4 vCPUs (AMD EPYC), summing to 49 s.", "BoltzTraP2, band interpolation and Boltzmann transport (16 atoms, 16 bands, 4,800 irreducible k-points): 83 s on 32 vCPUs (Intel Xeon).", "Together these used 11 vCPU-hours."]}}